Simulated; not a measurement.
{"formula": "Zn2SnO4", "space_group": "P4_122", "property": "point defect", "of": {"defect": "Al on Sn's site"}, "method": {"name": "HSE06 supercell at one k-point, with the atoms relaxed from where r²SCAN left them after a search in PBEsol, and corrected for its size, with r²SCAN's changes of energy in a larger supercell of 280 atoms", "program": "VASP 6.6.1, with our DFT code for the band gap and the permittivities, and pydefect 0.10.1 for the correction", "known_error": "Only two deep acceptors' levels were checked, which were 0.06 and 0.13 eV deeper than measured; those tests had no larger supercell and no relaxation in the hybrid."}, "notes": ["This Al has no valence electron left to give once the defect's charge is −1, so at +1 the further holes are on the host's atoms, some of which may have formed a new bond. Only the nearest neighbours are listed, so longer bonds may be left out.", "The remaining notes are on the crystal's structure and ground state.", "The gap of an oxide of Zn, Cd, In or tetravalent Sn in r²SCAN is often half the real one."], "caution": "Some of these results are doubtful; see the notes after them.", "values": {"host_band_gap_eV": 3.32, "stable_charges": [1, -1], "transition_levels": [{"charges": "+1/-1", "above_valence_band_eV": 0.97, "below_conduction_band_eV": 2.35}]}, "structure": {"cell": {"a": 6.133, "c": 8.615}, "sites": [["Zn", "4a", 0, 0.2249, 0], ["Zn", "4c", 0.2538, 0.2538, 0.375], ["Sn", "4b", 0.5, 0.234, 0], ["O", "8d", 0.0102, 0.2554, 0.7561], ["O", "8d", 0.2574, 0.4776, 0.9901]], "relaxed_in": "r²SCAN", "starting_structure": "a calculated one from the Alexandria database"}, "ground_state": {"method": "r²SCAN", "program": "our DFT code", "energy_above_hull_meV_per_atom": 8, "magnetic_order": "none"}, "notes_on_the_results": {"notes": ["Charges from +1 to −1 were calculated, in a supercell of 112 atoms whose images lie 12.2 Å apart. There, at one mean-value k-point, away from Γ, VASP relaxed 16 defect structures with PBEsol, and then, with r²SCAN, the best at each charge that the defect held. A relaxation stops, often at its first step in the second functional, once it is predicted to gain under 4 meV more in the first or 8 meV in the second, and that gain is counted. One that runs out of steps may have up to 50 meV left. The size correction (after Kumagai and Oba) uses a static permittivity of 11.0.", "VASP then relaxed the perfect cell and four of the defect's structures in HSE06, on the same lattice. The perfect cell's atoms moved by up to 0.02 Å, which gained 0.13 eV, and the defect's structures were given the same moves beforehand. The valence-band top is the perfect cell's highest level, moved by r²SCAN's step from its k-point to the true top. The gap of 3.32 eV is HSE06's by our DFT code on r²SCAN's structure, plus the 0.06 eV by which relaxing widened it at the cell's k-point. These values leave out spin–orbit coupling, which hardly changes the ground state's gap.", "With r²SCAN, VASP also relaxed the states that are stable or nearly so in a larger supercell, of 280 atoms whose images lie 16.2 Å apart, and corrected them likewise. That changed their energies by −0.01 eV at +1, −0.02 eV at 0 and −0.05 eV at −1. HSE06 wasn't run in that cell, and its energies at those charges are given the same changes.", "As the Fermi level rises through the gap, the defect's charge goes from +1 to −1. (+1/−1) lies 0.97 eV above the valence-band top and 2.35 eV below the conduction-band bottom. It takes more than one electron at once (negative U), and there the charge 0 lies 0.14 eV higher.", "Counting from the valence-band top, the study from r²SCAN's energies, in HSE06's gap of 3.26 eV on r²SCAN's structure, has (+1/0) at 0.53 eV; (0/−1) at 1.26 eV.", "At a charge of −1, it has 6 O at 1.89 to 2.01 Å, where Sn had 6 O at 2.02 to 2.10 Å. At a charge of +1, it has 6 O at 1.85 to 1.95 Å, where Sn had 6 O at 2.02 to 2.10 Å, and lies 0.3 Å off the site, and 2 O atoms have moved 0.8 Å off their sites.", "The defect's own relaxation in HSE06 gained 0.03 eV at +1, 0.14 eV at 0 and 0.02 eV at −1.", "The following capture's numbers are only for information, and aren't settled, since one of its two states isn't counted as stable. At a charge of 0 the defect can capture an electron from the conduction-band bottom, which frees 2.50 eV. The atoms then move, by 2.0 amu^½ Å in mass-weighted distance, and give 1.10 eV to phonons, so the emission peaks at 1.39 eV. Of that relaxation, 0.28 eV is the correction for the cell's size, mostly for the ions' polarisation beyond it. The motion and its forces are only those within the cell. By the forces that set off that motion, the phonons' mean energy is 57 meV, and so the Huang–Rhys factor is 19. That makes the band 0.59 eV wide at half its height in the cold, and 0.66 eV at 300 K. The two states' parabolas cross 0.44 eV up, which is the classical barrier to capture without light. Any error in HSE06's gap passes into these energies. This capture is at the level (0/−1), 0.82 eV above the valence-band top and 2.50 eV below the conduction-band bottom. That isn't among the levels above, since the state at a charge of 0 misses being stable by 0.14 eV where it comes nearest. In that state, with one unpaired electron and 81% of the atoms' spin on two O, it has 6 O at 1.91 to 1.95 Å, where Sn had 6 O at 2.02 to 2.10 Å.", "HSE06 often makes so wide a gap too narrow, by a few tenths of an eV or, in the widest, by over 2 eV, so levels may lie further from one edge or both than is given, and one just inside the true gap may be missed."]}, "run_times": {"this_property": ["Our DFT code, HSE06 single point with band energies (28 atoms, 32 k-points, bands at 2 k-points): 2.3 min on 16 vCPUs (AMD EPYC).", "Our DFT code, r²SCAN single point with band energies (28 atoms, 64 k-points, bands at 4 k-points): 20 s on 4 vCPUs (AMD EPYC).", "Our DFT code, r²SCAN DFPT Γ-point phonons, permittivity and Born charges with their ground state (28 atoms, 54 k-points, further k-points of its own for the field's response): 2.7 min on 16 vCPUs (AMD EPYC).", "pydefect, finite-size charge corrections, 32 runs: 2 to 5 s each on 4 vCPUs, summing to 87 s.", "Its runs, timed or not, include those on the perfect crystal, and the semilocal search for the defect's structures."]}}